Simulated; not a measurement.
{"formula": "GaAsO4", "space_group": "P3_121", "property": "point defect", "of": {"defect": "interstitial O"}, "method": {"name": "r²SCAN supercell at one k-point, searched from several starting structures in PBEsol, relaxed in VASP, given its energies by single points in our DFT code, corrected for its size, and set against HSE06's band edges", "program": "VASP 6.6.1 for the supercells' structures, with our DFT code for their energies, our DFT code for the band edges and the permittivity, and pydefect 0.10.1 for the correction", "known_error": "This sort of defect wasn't checked systematically, but donors' levels deeper than 0.1 eV were 0.4 eV from measured ones on average, and anion vacancies' 0.6 eV; formation energies were 0.5 eV off for Schottky and Frenkel pairs, nearly all in halides, and a like calculation of neutral oxygen vacancies was 0.8 eV off. All those tests but the oxygen vacancies' had VASP's energies for the supercells, and not our DFT code's. The cells weren't relaxed again in our DFT code, which would usually change the energies only slightly. A capture's relaxation and emission peak are more sensitive to that."}, "notes": ["Charges from +4 to −2 were calculated, in a supercell of 72 atoms whose images lie 10.0 Å apart. There, at one mean-value k-point, away from Γ, VASP relaxed 25 defect structures with PBEsol, and then, with r²SCAN, the best at each charge that the defect held. A relaxation stops, often at its first step in the second functional, once it is predicted to gain under 4 meV more in the first or 8 meV in the second, and that gain is counted. One that runs out of steps may have up to 50 meV left. The size correction (after Kumagai and Oba) uses a static permittivity of 5.9 to 6.0 by axis.", "The remaining notes are on the crystal's structure and ground state.", "The gap in r²SCAN is typically 20 to 30% too narrow, by our tests."], "caution": "Some of these results are doubtful; see the notes after them.", "values": {"host_band_gap_eV": 5.41, "stable_charges": [3, 2, 1, 0, -1, -2], "transition_levels": [{"charges": "+3/+2", "above_valence_band_eV": 0.39, "below_conduction_band_eV": 5.02}, {"charges": "+2/+1", "above_valence_band_eV": null, "below_conduction_band_eV": null}, {"charges": "+1/0", "above_valence_band_eV": 1.82, "below_conduction_band_eV": 3.58}, {"charges": "0/-1", "above_valence_band_eV": 3.5, "below_conduction_band_eV": 1.9}, {"charges": "-1/-2", "above_valence_band_eV": 3.81, "below_conduction_band_eV": 1.59}], "formation_energy_with_fermi_level_at_valence_band_top_eV": {"+3": null, "+2": null, "+1": 1.36, "0": 3.19, "-1": 6.69, "-2": 10.5}, "formation_energy_with_fermi_level_in_mid_gap_eV": 3.19, "growth_for_these_energies": {"favours_the_defect": "most", "chemical_potentials_from_elements_at_0_K_eV": {"O": -1.1}, "in_equilibrium_with": ["O₂ gas at 1000 K and 1 bar"]}, "opposite_growth": {"chemical_potentials_from_elements_at_0_K_eV": {"O": -1.52}, "in_equilibrium_with": ["solid Ga₂O₃ from the Materials Project", "solid As₂O₃ from the Materials Project"], "adds_to_formation_energy_eV": 0.42}, "unpaired_electrons": {"+3": 1, "+2": 2, "+1": 1, "0": 0, "-1": 1, "-2": 0}, "capture_of_a_carrier": {"charge_before": -1, "captures": "hole", "zero_phonon_line_eV": 3.5, "relaxation_energy_eV": 2.33, "mean_phonon_energy_meV": null, "huang_rhys_factor": null, "classical_barrier_to_nonradiative_capture_eV": null, "emission_peak_if_radiative_eV": 1.17, "emission_width_at_300_K_eV": 0.85}}, "structure": {"cell": {"a": 4.999, "c": 11.439}, "sites": [["Ga", "3a", 0.451, 0, "1/3"], ["As", "3b", 0.4491, 0, "5/6"], ["O", "6c", 0.0801, 0.6825, 0.2836], ["O", "6c", 0.1014, 0.7044, 0.7949]], "relaxed_in": "r²SCAN", "starting_structure": "a measured one from the Crystallography Open Database"}, "ground_state": {"method": "r²SCAN", "program": "our DFT code", "energy_above_hull_meV_per_atom": 0, "magnetic_order": "none"}, "notes_on_the_results": {"notes": ["Aligned by the mean electrostatic potential, HSE06's valence-band top lies 0.84 eV below r²SCAN's, and its conduction-band bottom 0.45 eV above r²SCAN's, whose gap is 4.11 eV with the supercell's settings. Unless it is said below, a deep level stays put while those edges move, so its depth changes by that edge's shift.", "The formation energies and levels are from single points in our DFT code with r²SCAN, at the same k-point, on the structures that VASP relaxed: the perfect cell's and the defect's at charges of +4, +3, +2, +1, 0, −1 and −2. The elements' energies are our DFT code's too, as the chemical potentials are. The structures, the spins, the orbitals that decide which states count and the relaxation that follows a capture are VASP's. So are r²SCAN's own gap and band edges above, and the energy by which the perfect crystal traps a carrier, which therefore compares only roughly with the energies here.", "At a charge of −2, it has 1 As at 1.78 Å and 2 Ga at 1.97 to 2.13 Å, and one O atom has moved 1.3 Å away from it. At a charge of −1, with one unpaired electron and 90% of the atoms' spin on two O, it has 1 As at 1.79 Å, 1 Ga at 1.99 Å and 1 O at 2.12 Å, and one O atom has moved 1.2 Å away from it. At a charge of 0, it has 1 O at 1.48 Å and 1 As at 1.77 Å, and one O atom has moved 0.8 Å away from it. At a charge of +1, with one unpaired electron and 91% of the atoms' spin on two O, it has 1 O at 1.35 Å, and one As atom has moved 0.8 Å away from it. At a charge of +2, with two unpaired electrons and 97% of the atoms' spin on two O, it has 1 O at 1.24 Å, and one As atom has moved 1.4 Å away from it.", "From its element at 0 K, whatever else that would form, it costs 1.10 eV less.", "At a charge of −1 the defect can capture a hole from the valence-band top, which frees 3.50 eV. The atoms then rearrange, by 19.5 amu^½ Å in mass-weighted distance, and give 2.33 eV to phonons, so the emission peaks at 1.17 eV. Of that relaxation, 0.29 eV is the correction for the cell's size, mostly for the ions' polarisation beyond it. The motion and its forces are only those within the cell. An atom moves by 1.5 Å or more, so that distance is too long if a like site lies nearer. By the forces that set off that motion, the phonons' mean energy is 26 meV, and so the Huang–Rhys factor is 89. That makes the band 0.58 eV wide at half its height in the cold, and 0.85 eV at 300 K. The two states' parabolas cross 0.15 eV up, which is the classical barrier to capture without light. Any error in HSE06's gap passes into these energies. One pair of parabolas doesn't describe so long a move, so the phonons' energy, the Huang–Rhys factor and the barrier can't be trusted. The hole is taken from its band's edge, though by this method it first traps itself in this crystal, by 0.88 eV, which would lower the zero-phonon line by as much. In our tests in GaN, this method's emission peaks were 0.15 to 0.9 eV too low.", "Where this defect's charge is +4, +3 or +2, an atom has left its site, or a carrier lies some way off, so the defect has no clear centre. The size correction's point charge is then put at whichever of several places, among the defect's parts, makes the correction largest. One point charge describes so extended a defect only roughly, so those energies and their levels are less sure.", "O₂ is taken as no richer than at 1000 K and 1 bar, and all else is at 0 K. With the Fermi level near enough to the valence-band top, or less than 0.15 eV below the conduction-band bottom, its energy may be below zero, and if so it would form until it had pushed the Fermi level back.", "The size correction reaches 2.1 eV, so the energy at a charge of +3 is less sure. The level (+3/+2) lies inside r²SCAN's own valence band, and would leave the gap if it moved with that edge to HSE06's. By this method, the last hole at a charge of +3 is bound hardly more deeply, if at all, than one that traps itself in the perfect crystal, which gains 0.88 eV with its self-interaction avoided. So it may belong or pass to the host, and that charge may not be stable. The charge +1 is stable by only 0.03 eV, which is within this method's error, so it may not be stable at all. Its structure at a charge of +3 isn't described here, and may differ by bonds that are broken or made. Each charge's spin was chosen in PBEsol, at a k-point that splits degenerate levels, so a higher one may be the true one. Only its likeliest places were calculated, so a lower one may have been missed. Only the nearest neighbours are listed, so longer bonds may be left out. HSE06 often makes so wide a gap too narrow, by a few tenths of an eV or, in the widest, by over 2 eV, so levels may lie further from one edge or both than is given, and one just inside the true gap may be missed. The edges' error also passes into the formation energies of charged states, and of those with a shallow or localised carrier.", "At one or more charges, the potentials at the distant atoms, on which the correction for the supercell's size is aligned, disagree among themselves. So that correction is unusually uncertain there, and the values that it's likeliest to spoil aren't given."]}, "run_times": {"this_property": ["Our DFT code, r²SCAN single point, 9 runs: from 8 s (18 atoms, 50 k-points) to 46 s (73 atoms, 1 k-point, spin-polarised, charged cell) on 4 vCPUs, summing to 4.5 min.", "Our DFT code, HSE06 single point (18 atoms, 36 k-points): 29 s on 16 vCPUs (AMD EPYC).", "Our DFT code, r²SCAN single point with band energies (18 atoms, 72 k-points, bands at 4 k-points): 12 s on 4 vCPUs (Intel Xeon 6975P-C).", "Our DFT code, r²SCAN DFPT Γ-point phonons, permittivity and Born charges with their ground state (18 atoms, 50 k-points, further k-points of its own for the field's response): 1.8 min on 4 vCPUs (Intel Xeon 6975P-C).", "pydefect, finite-size charge corrections, 28 runs: 2 to 3 s each on 4 vCPUs, summing to 62 s.", "Its runs, timed or not, include those on the perfect crystal, and any on an element, but not those behind its hull of competing phases."]}}